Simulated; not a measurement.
{"reaction": "Zr(NMe2)3(OiPr) → Zr(NMe2)2(OiPr) + NMe2", "what": "Loss of NMe2 from tris(dimethylamido)(isopropoxo)zirconium as a radical, in the gas", "ligands": {"NMe2": "dimethylamido", "OiPr": "isopropoxo"}, "about": "Each species is calculated as one uncharged molecule in vacuum, in its lowest form found, whatever its form in a real solid, liquid or vapour. Molecules are chosen to fill series, and some have never been made.", "series": ["Loss of NMe2 from M(NMe2)3(OiPr) as a radical, in the gas", "Loss of X from Zr(OiPr)X3 as a radical, in the gas", "Loss of NMe2 from Zr(NMe2)3Z as a radical, in the gas", "Loss of NMe2 from Zr(NMe2)ₙ(OiPr)₄₋ₙ as a radical, in the gas"], "method": {"program": "The DFT code, in Gaussian basis sets, with all electrons and scalar relativity (X2C).", "structures": "Shapes, conformers and spins were searched with the learned potential OrbMol-v2. The lowest few of each spin were then relaxed in PBE0-D3(BJ), which also gave the harmonic vibrations. That used x2c-TZVPPall on C and H, and the energies' basis on other atoms.", "energies": "Single points on those structures, each with a search for lower electronic states, in x2c-TZVPPall (quadruple zeta from K on) with added diffuse functions, and with no counterpoise correction. Open shells are unrestricted, and so is a singlet where that lowers it. Each species has the spin that is lowest in ωB97M-V, which is the main method. ωB97M(2) is a double hybrid. Its second-order term can fail badly for a partly filled d shell, above all in the first row.", "CCSD(T)": "On restricted Hartree–Fock orbitals, in x2c-TZVPPall, plus MP2's change on going to x2c-QZVPPall with added diffuse functions. Hf to Hg instead have cc-pwCVTZ-PP and cc-pwCVQZ-PP, with core potentials. The valence is correlated, with any shells just under it, and the rest is frozen. It isn't extrapolated to a complete basis.", "thermal_terms": "An ideal gas at 1 bar, of rigid rotors with PBE0-D3(BJ)'s unscaled harmonic vibrations. The entropy of modes under about 100 cm⁻¹ is damped by Grimme's formula. Only one conformer counts, so entropies and free energies of floppy molecules are rough. All the methods share these terms, and the spin–orbit shift.", "charges_and_bond_orders": "Intrinsic charges and spin populations come from the DFT code's own form of intrinsic atomic orbitals, and bond orders are Wiberg–Mayer indices in similar orbitals.", "spin_orbit_coupling": "Its shift is that of self-consistent two-component PBE0, in a triple-zeta basis with spin–orbit core potentials on heavy atoms. A light degenerate radical has its first-order lowering instead, and a free F, Cl or Br atom has its hydride's shift plus that lowering (an atom's from the DFT code's built-in PBE atom)."}, "check_against_measurements": "This reaction counts as unchecked, as the check had too few cases like it. On 30 measured transition metals' bond enthalpies (nearly all to F, Cl or methyl, and none of them to Zr or Hf), ωB97M-V is off by a mean of 18 kJ/mol (4.8%), and passes the marks that were set beforehand.", "check_of_the_search": "Of 139 random reactions that were searched again, with 2.5 times the effort and other random starts, 0 of 263 species and 2 of 32 saddles came out over 4 kJ/mol lower. The largest fall in a barrier was 41 kJ/mol (13%). The reaction enthalpies moved by a mean of 0.1 kJ/mol (0.04%). That leaves out 1 whose repeat hadn't ended.", "products_less_reactants": {"enthalpy_at_298_K_kJ_per_mol": {"ωB97M-V": 366.3, "PBE0-D3(BJ)": 350.2, "r²SCAN-D4": 340.2, "ωB97M(2)": 369.2, "CCSD(T)": 369.5}, "agreement": "The 5 values agree on its sign. They span 29 kJ/mol, or 8% of ωB97M-V's.", "its_parts_kJ_per_mol": {"ωB97M-V electronic energy": 375.5, "spin–orbit shift": 0.0, "PBE0-D3(BJ) zero-point energy": -10.2, "heating to 298 K": 1.1}, "PBE0-D3(BJ)_entropy_at_298_K_J_per_mol_K": 192, "ωB97M-V_Gibbs_energy_at_1_bar_kJ_per_mol": {"298 K": 309, "500 K": 269, "700 K": 230}, "D3(BJ)_dispersion's_part_of_PBE0's_value_kJ_per_mol": 21.0}, "the_broken_bond_in_PBE0-D3(BJ)": {"ligand": "NMe2", "distances_Å": {"Zr–N": 2.047}, "bond_order": 0.95, "relaxed_force_constant_N_per_m": 281, "ligand's_intrinsic_charge_e": -0.34, "ligand's_Bader_charge_e": -0.59, "electronic_energy_to_part_the_unrelaxed_fragments_kJ_per_mol": 387, "their_relaxation_afterwards_kJ_per_mol": {"the rest": -27, "the ligand": -1}}, "ceilings_on_the_rate": {"method": "A rough ceiling, as no path was searched: the equilibrium constant, times the rate at which the two products would rejoin if every collision of hard spheres 5 Å across did so, and at most kT/h. A barrier to rejoining, a change of spin or the need to line up makes the real rate lower, perhaps by powers of ten. It's the forward rate alone, in the high-pressure limit, so a small molecule at a reactor's pressure can be far slower, and a surface far faster. The rates aren't checked against measurements, and an error of 10 kJ/mol changes one 8-fold at 300 °C. The methods share their entropies, whose error can be tenfold too, and isn't in the spread.", "200 °C": {"log10_of_the_rate_per_s": {"ωB97M-V": -20.5, "PBE0-D3(BJ)": -18.7, "r²SCAN-D4": -17.6, "ωB97M(2)": -20.8, "CCSD(T)": -20.9}, "spread_across_methods_in_powers_of_ten": 3.2, "in_ωB97M-V": {"set_by": "the products' parting", "ΔH_kJ_per_mol": 365, "log10_of_the_prefactor_of_exp(−ΔH/RT)_per_s": 19.7}}, "300 °C": {"log10_of_the_rate_per_s": {"ωB97M-V": -13.5, "PBE0-D3(BJ)": -12.0, "r²SCAN-D4": -11.1, "ωB97M(2)": -13.7, "CCSD(T)": -13.8}, "spread_across_methods_in_powers_of_ten": 2.7, "in_ωB97M-V": {"set_by": "the products' parting", "ΔH_kJ_per_mol": 363, "log10_of_the_prefactor_of_exp(−ΔH/RT)_per_s": 19.6}}, "400 °C": {"log10_of_the_rate_per_s": {"ωB97M-V": -8.5, "PBE0-D3(BJ)": -7.3, "r²SCAN-D4": -6.5, "ωB97M(2)": -8.8, "CCSD(T)": -8.8}, "spread_across_methods_in_powers_of_ten": 2.3, "in_ωB97M-V": {"set_by": "the products' parting", "ΔH_kJ_per_mol": 362, "log10_of_the_prefactor_of_exp(−ΔH/RT)_per_s": 19.6}}}, "species": [{"species": "Zr(NMe2)3(OiPr)", "name": "tris(dimethylamido)(isopropoxo)zirconium", "formula": "C9H25N3OZr", "spin": "singlet", "starts_relaxed": {"by the learned potential": 40, "by DFT, until clearly higher": 2}, "in_PBE0-D3(BJ)": {"bonds_to_the_centre": [{"ligand": "NMe2", "count": 3, "distances_Å": {"Zr–N": 2.047}, "bond_order": 0.95, "relaxed_force_constant_N_per_m": 281, "ligand's_intrinsic_charge_e": -0.34}, {"ligand": "OiPr", "count": 1, "distances_Å": {"Zr–O": 1.945}, "bond_order": 0.92, "relaxed_force_constant_N_per_m": 325, "ligand's_intrinsic_charge_e": -0.41}], "angles_degrees": {"N–Zr–N": [107, 108], "N–Zr–O": [111, 112]}, "centre's_charge_e": {"intrinsic": 1.43, "Bader": 2.45}, "dipole_moment_D": 0.45, "highest_filled_level_eV": -5.86, "orbital_gap_eV": 5.56, "zero_point_energy_kJ_per_mol": 895.3, "entropy_at_298_K_J_per_mol_K": 657, "strongest_harmonic_infrared_bands_[cm⁻¹,km/mol]": [[545, 220], [984, 388], [1215, 582], [2962, 711], [2996, 295]], "atoms_Å": "Zr 0.000 0.000 0.000; C -2.513 -1.652 0.172; N -1.426 -1.290 -0.703; C -1.573 -1.848 -2.021; H -2.570 -2.739 0.326; H -2.392 -1.191 1.159; H -3.487 -1.325 -0.220; H -0.747 -1.538 -2.663; H -2.511 -1.529 -2.500; H -1.584 -2.948 -1.997; C 0.339 1.610 -2.473; N 1.055 0.711 -1.602; C 2.431 0.549 -1.985; H 0.782 2.617 -2.488; H -0.703 1.724 -2.152; H 0.316 1.245 -3.511; H 2.940 -0.129 -1.297; H 2.974 1.506 -1.982; H 2.525 0.131 -2.998; C 1.414 -2.479 1.401; N 1.315 -1.067 1.145; C 2.254 -0.297 1.922; H 0.680 -3.026 0.807; H 1.238 -2.717 2.461; H 2.411 -2.868 1.146; H 2.110 -0.434 3.004; H 2.149 0.775 1.717; H 3.295 -0.568 1.691; C -0.091 3.070 2.609; C -1.173 2.639 1.636; C -1.443 3.702 0.585; O -0.815 1.440 1.023; H 0.839 3.270 2.070; H -0.380 3.978 3.142; H 0.098 2.284 3.341; H -2.100 2.468 2.202; H -1.768 4.637 1.045; H -2.221 3.368 -0.103; H -0.534 3.897 0.009"}}, {"species": "Zr(NMe2)2(OiPr)", "name": "bis(dimethylamido)(isopropoxo)zirconium", "formula": "C7H19N2OZr", "spin": "doublet", "⟨S²⟩_in_ωB97M-V": 0.752, "starts_relaxed": {"by the learned potential": 32, "by DFT, until clearly higher": 2}, "in_PBE0-D3(BJ)": {"bonds_to_the_centre": [{"ligand": "NMe2", "count": 2, "distances_Å": {"Zr–N": 2.037}, "bond_order": 1.01, "relaxed_force_constant_N_per_m": 269, "ligand's_intrinsic_charge_e": -0.32}, {"ligand": "OiPr", "count": 1, "distances_Å": {"Zr–O": 1.923}, "bond_order": 1.02, "relaxed_force_constant_N_per_m": 350, "ligand's_intrinsic_charge_e": -0.37}], "angles_degrees": {"N–Zr–N": [123], "N–Zr–O": [116, 121]}, "centre's_charge_e": {"intrinsic": 1.04, "Bader": 1.89}, "centre's_intrinsic_spin_population": 1.06, "dipole_moment_D": 0.22, "highest_filled_level_eV": -4.0, "orbital_gap_eV": 3.06, "zero_point_energy_kJ_per_mol": 682.4, "entropy_at_298_K_J_per_mol_K": 570, "strongest_harmonic_infrared_bands_[cm⁻¹,km/mol]": [[985, 211], [1208, 199], [1216, 314], [2972, 481], [3009, 155]], "atoms_Å": "Zr 0.000 0.000 0.000; C 0.040 -1.906 2.454; N -0.020 -0.555 1.960; C -0.100 0.407 3.033; H 0.098 -2.626 1.633; H -0.848 -2.162 3.049; H 0.921 -2.068 3.091; H 0.773 0.346 3.697; H -0.995 0.249 3.651; H -0.146 1.425 2.639; C 0.219 -2.776 -1.486; N 0.138 -1.340 -1.537; C 0.165 -0.853 -2.896; H -0.621 -3.249 -2.014; H 0.199 -3.137 -0.455; H 1.147 -3.147 -1.945; H 1.091 -1.141 -3.413; H -0.677 -1.245 -3.485; H 0.102 0.239 -2.924; C -0.068 3.254 -2.310; C -0.098 3.213 -0.794; C 1.075 3.956 -0.183; O -0.103 1.890 -0.343; H -0.113 4.283 -2.673; H -0.917 2.708 -2.725; H 0.854 2.799 -2.681; H -1.029 3.684 -0.450; H 2.015 3.506 -0.510; H 1.069 5.006 -0.483; H 1.032 3.907 0.906"}}, {"species": "NMe2", "name": "dimethylaminyl radical", "formula": "C2H6N", "smiles": "C[N]C", "spin": "doublet", "⟨S²⟩_in_ωB97M-V": 0.754}], "run_times": ["search over shapes, conformers and spins, with the learned potential OrbMol-v2, 3 runs (9 to 39 atoms): 11 to 443 s each on 4 vCPUs (AMD EPYC).", "PBE0-D3(BJ) relaxations and vibrations, in the DFT code, 2 runs (30 to 39 atoms): 806 to 1,129 s each on 16 vCPUs (AMD EPYC).", "single points in four functionals, with PBE0's charges and bond orders, in the DFT code, 2 runs (30 to 39 atoms): 379 to 419 s each on 16 vCPUs (AMD EPYC).", "PBE0-D3(BJ) relaxations and vibrations, in the DFT code (9 atoms): 16 s on 4 vCPUs (AMD EPYC).", "single points in four functionals, with PBE0's charges and bond orders, in the DFT code (9 atoms): 31 s on 4 vCPUs (AMD EPYC).", "PBE0 single points without and with spin–orbit coupling, in the DFT code (39 atoms): 46 s on 16 vCPUs (AMD EPYC).", "CCSD(T) in a triple-zeta basis, and MP2 in a quadruple-zeta one, in the DFT code, 2 runs (30 to 39 atoms): 91 to 180 s each on one H200.", "PBE0 single points without and with spin–orbit coupling, in the DFT code (30 atoms): 462 s on 8 vCPUs (AMD EPYC).", "PBE0 single points without and with spin–orbit coupling, in the DFT code (9 atoms): 23 s on 4 vCPUs (AMD EPYC).", "CCSD(T) in a triple-zeta basis, and MP2 in a quadruple-zeta one, in the DFT code (9 atoms): 28 s on 8 vCPUs (AMD EPYC).", "PBE0-D3(BJ) single points of the two unrelaxed fragments, in the DFT code (30 atoms): 20 s on 16 vCPUs (AMD EPYC)."]}